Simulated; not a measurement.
{"formula": "Mn2IBr2F", "space_group": "P3m1", "property": "band gap", "method": {"name": "HSE06, without phonons or spin–orbit coupling, but for the values that name the coupling", "program": "dft", "known_error": "We have no test on such magnets, and in our tests on 44 magnetic insulators of 3d metals HSE06 missed the measured gap by 0.7 eV on average."}, "notes": ["The least direct gap is taken within one spin.", "Excitations within a partly filled d shell can absorb light far below this gap.", "That is with the moments along c, and is only an estimate, since a magnet's band edges may be other states in the two methods.", "The remaining notes are on the crystal's structure and ground state.", "r²SCAN+U+rVV10 can choose the wrong magnetic order, or give one to a crystal that really has none."], "caution": "The crystal's structure or ground state is in some doubt; see the notes after the results.", "values": {"band_gap_eV": 2.63, "gap_type": "between opposite spins", "valence_top_at": "A", "conduction_bottom_at": "M", "least_direct_gap_eV": 3.48, "least_direct_gap_at": "M", "band_gap_with_spin_orbit_eV": 2.28, "sizes_of_the_largest_moments_within_atomic_spheres_μB": {"Mn": 4.53}}, "structure": {"cell": {"a": 3.832, "c": 11.222}, "sites": [["Mn", "1a", 0, 0, 0], ["Mn", "1b", "1/3", "2/3", 0.4076], ["I", "1c", "2/3", "1/3", 0.5644], ["Br", "1a", 0, 0, 0.2691], ["Br", "1b", "1/3", "2/3", 0.8607], ["F", "1c", "2/3", "1/3", 0.058]], "relaxed_in": "r²SCAN+U+rVV10 (U = 1.7 eV on Mn)", "starting_structure": "a calculated one, made by putting other elements into a structure from the Materials Project or the Crystallography Open Database and relaxing it with the learned potential PET-OMat"}, "ground_state": {"method": "r²SCAN+U+rVV10", "program": "dft", "energy_above_hull_meV_per_atom": 113, "band_gap_eV": 2.19, "band_gap_with_spin_orbit_eV": 1.84, "magnetic_order": "ferrimagnetic", "kind_of_order_is_decided_in_this_method": false}, "notes_on_the_results": {"notes": ["The valence top is in the spin of the positive moments, and the conduction bottom in the other.", "The gap with spin–orbit coupling is HSE06's, less the 0.35 eV that the coupling takes from the gap in r²SCAN+U+rVV10 on this structure.", "The remaining notes are on the crystal's structure and ground state.", "The crystal's relaxation began in space group Cm with 6 atoms in the primitive cell, and ended within 0.03 Å of the higher symmetry of space group P3m1.", "The magnetic order is undecided, since the lowest states are too close to rank with confidence.", "In rougher runs, whose k-points may differ, another magnetic order lies only 0.7 meV per Mn above the one that is given, and has a gap in r²SCAN+U+rVV10 that is about 0.6 eV wider."]}, "run_times": {"this_property": ["HSE06 single point with band energies (6 atoms, 60 k-points, bands at 3 k-points, spin-polarised): 47 s on 16 vCPUs (Intel Xeon).", "PBEsol+U single point (6 atoms, 30 k-points, spin-polarised): 8 s on 4 vCPUs (Intel Xeon).", "HSE06 single point (6 atoms, 60 k-points, spin-polarised): 19 s on 16 vCPUs (Intel Xeon).", "Together these used 18 vCPU-minutes."]}}